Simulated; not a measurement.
{"series": "Guests put into the same voids of amorphous W₃₉Si₂₃N₃₈, in which only the guest changes", "guest": "Sn", "host": "amorphous W₃₉Si₂₃N₃₈", "what": "One extra Sn atom, put in turn into each cell's roomiest void and the roomiest that lies 4.5 Å or more from that, and the lowest way that was found out of the place in which it comes to rest. That can be the site of a host atom, which it has pushed away. These are single hops, often uphill or with neighbours moving too, and not a path across the film.", "method": "Plane-wave PAW DFT in our DFT code, in neutral cells at the host's own lattice, with a Gaussian smearing of 0.1 eV and no vibrational terms. r²SCAN relaxed the atoms to about 0.025 eV/Å, and ran climbing-image elastic bands to 0.06, at the one k-point (¼, ¼, ¼) and without the program's default test that a top has only one unstable direction. Its energies are single points with a search for lower electronic states, on a shifted 2×2×2 mesh, with a smooth cutoff centred on 510 eV, and are extrapolated to no smearing. PBEsol and RPBE have the same structures, scaled to the host's volume in that functional, with no relaxation or search of their own, so a very low barrier can come out negative. They start from r²SCAN's state, or for a foreign guest from V to Ni afresh, with a moment on it.", "search": "The learned potential PET-MAD-S 1.6 let the guest fall, up to six times, to any lower state that it found within 2 Å or behind a barrier under 0.3 eV. It then pulled it in up to 16 directions until it rested in a well 2 Å or more away, and relaxed up to six of those paths. r²SCAN ran up to four of the lowest. From r²SCAN's start, another learned potential then made bands to up to 32 points around the guest, and r²SCAN ran up to three of the lowest. Where r²SCAN met a lower start, both searches proposed again from there, for up to six rounds in all. r²SCAN's lowest band from the last start that moves the guest 1.8 Å or more is given, with any that ends in a well preferred. In 2 of the voids a like guest's result pointed to a much lower path or site, so its path, or its whole structure with this guest in its place, was tried too, with more rounds from any lower start. ", "definitions": "The solution energy is the cell's with the guest, less the host's and that of an atom of the guest's element. Where the host relaxed to a lower state once the guest was taken out, that state is the reference (host_settled_by_eV). The barrier is the path's top over its start, and the top over the element is the sum of those two. Any settling of the glass along the path counts in its top and end. Where the guest's resting place includes the chief moves of a still lower state, which the same cell reached once a guest was taken out in another run, that one is the reference (host_settled_in_another_run_by_eV). An element's reference is its crystal, relaxed in each functional: white (β) Sn. A rate is (kT/h) exp(−barrier/kT), with that prefactor assumed, for a guest that is already at the start. It ignores the hop back, and so is no rate of diffusion. Neighbours lie within 0.45 Å of the sum of the two covalent radii. Charges and volumes are Bader's, and are null where the program warned of unstable basins at or beside the guest, and for Be, whose charges proved erratic. Moments are Hirshfeld's, and in a host that is otherwise no magnet a small one on the cell alone may be an artefact. atoms_near lists those within 3.6 Å of the guest, by their x, y and z from it in Å. band is at the one k-point, and gives each image's distance of the guest from its start in Å, and its energy in eV. Of the other bands, an unfinished one was usually stopped as too high, so its top is no saddle, and one to no well ends under 0.05 eV below its top. band's_warnings are the program's own codes. estimated_change_at_a_relaxed_volume_eV comes from the pressures and the bulk modulus, and isn't included in any value.", "lab_check": "This missed its check. It rests on three loose measurements of Cu's activation energy, with a mark of 25% on average. The last probably includes the energy of solution, and our mean top over the element is 58% under it. We found no value that we could use for amorphous Ta–N, Ta–Si–N, Ti–Si–N, W–N or a carbide. In 32 scored cases in metallic glasses the same barrier was on average 53% off, and too low in all. So these single hops' barriers and rates shouldn't be taken for those of long-range diffusion. No solution energy was checked.", "known_errors": "Sites differ, so in nitrides and carbides a case's mean solution energy has a standard error of about 0.24 eV (34% of its typical size), and its mean barrier one of 0.23 eV (18%). In other hosts those are 0.16 eV (26%) and 0.18 eV (16%). A missed path leaves a barrier too high, and a missed site leaves a solution energy too high and usually its barrier too low. A settling of the glass that no run exposed counts as binding, and leaves a solution energy too low. The later rounds of the search lowered the first round's top by over 0.1 eV in 161 of 791 voids. In 5% of hops the motion across the top is chiefly the host's, so the barrier of the guest's own step may differ. In 15 cases, a search twice as hard from another seed moved 90 solution energies by a mean of 0.24 eV (31% of their mean size): 22 down and 14 up by over 0.1 eV, and at worst by 2.0. It moved 88 barriers by a mean of 0.29 eV (22% of their mean size): 22 down and 24 up by over 0.1 eV, and at worst by 2.5. It moved those 15 cases' mean barriers by a mean of 0.16 eV (12% of their mean size). Going from the one k-point to the mesh moved 1309 barriers of voids and vacancies by a mean of 0.05 eV (5% of their mean size), and a 3×3×3 mesh then moved 16 voids' barriers by a mean of 0.02 eV (1% of their mean size). VASP's r²SCAN, on the same structures, differed from 23 barriers by a mean of 0.005 eV (0.5% of their mean size). The test of a top's order left 13 voids' barriers unchanged, 12 of them in metallic glasses. Three more, in trial cells of nitrides, gave no comparison, as the repeat found a lower start. No larger cell was tried.", "the_host": {"cells": "3 periodic cells with no surface, chosen from four or five for a low energy and no strong Bragg peak, though so small a cell can be partly ordered or demixed. Learned potentials quenched them from the melt (NEP89, under 1 GPa, at about 7 and 30 K/ps), with springs to keep hot anions from pairing. The learned PET-MAD-S 1.6 annealed each briefly and kept whichever of 330 or more local disturbances, swaps of unlike atoms among them, lowered it, and r²SCAN relaxed it to about zero stress. Such a glass can still settle further, and a deposited film can be more porous, less pure or crystalline.", "atoms_in_a_cell": {"N": 43, "Si": 26, "W": 43}, "in_r²SCAN_without_spin": {"density_g_cm3": 10.99, "one_cell's_rough_bulk_modulus_GPa": 190, "states_at_the_Fermi_level_per_eV_and_atom": 0.27, "mean_Bader_charges_e": {"N": -1.89, "Si": 1.61, "W": 0.91}}}, "over_the_voids": {"solution_energy_eV": {"count": 6, "mean": {"r²SCAN": 1.03, "PBEsol": 0.67, "RPBE": 1.18}, "r²SCAN's_range": [0.61, 1.46], "r²SCAN's_standard_error": 0.13, "methods'_agreement_beyond_0.05_eV": {"on_each_member's_sign": {"agree": 6, "disagree": 0}, "on_each_pair's_order": {"agree": 11, "disagree": 2, "too_close_to_tell": 2}}}, "barrier_eV": {"count": 6, "mean": {"r²SCAN": 2.56, "PBEsol": 2.42, "RPBE": 2.32}, "r²SCAN's_range": [0.91, 5.91], "r²SCAN's_standard_error": 0.77, "methods'_agreement_beyond_0.05_eV": {"on_each_member's_sign": {"agree": 6, "disagree": 0}, "on_each_pair's_order": {"agree": 13, "disagree": 2}}}, "top_over_the_element_eV": {"count": 6, "mean": {"r²SCAN": 3.59, "PBEsol": 3.09, "RPBE": 3.5}, "r²SCAN's_range": [2.23, 6.7], "r²SCAN's_standard_error": 0.68, "methods'_agreement_beyond_0.05_eV": {"on_each_member's_sign": {"agree": 6, "disagree": 0}, "on_each_pair's_order": {"agree": 14, "disagree": 0, "too_close_to_tell": 1}}}}, "voids": [{"cell": 1, "solution_energy_eV": {"PBEsol": 0.79, "RPBE": 1.08}, "barrier_eV": {"r²SCAN": 2.13, "PBEsol": 1.82, "RPBE": 1.88}, "top_over_the_element_eV": {"r²SCAN": 3.08, "PBEsol": 2.62, "RPBE": 2.96}, "end_over_start_eV": {"r²SCAN": 1.87, "PBEsol": 1.65, "RPBE": 1.67}, "log10_of_the_hop's_rate_per_s": {"100 °C": {"r²SCAN": -15.9, "PBEsol": -11.7, "RPBE": -12.5, "spread": 4.2}, "400 °C": {"r²SCAN": -2.8, "PBEsol": -0.5, "RPBE": -0.9, "spread": 2.3}}, "host_settled_in_another_run_by_eV": {"r²SCAN": 0.94}, "in_r²SCAN": {"start's_distance_from_the_void_Å": 0.4, "at_the_start": {"neighbours": {"N": {"count": 1, "shortest_Å": 2.2, "mean_Å": 2.2}, "Si": {"count": 2, "shortest_Å": 2.71, "mean_Å": 2.82}, "W": {"count": 2, "shortest_Å": 3.02, "mean_Å": 3.04}}, "charge_e": 0.9, "volume_Å³": 20.1, "moment_μB": 0.0, "atoms_near": "N 0.06 1.13 -1.89; N 1.49 1.53 1.47; N -1.61 -2.14 -0.26; Si -2.62 -0.68 0.14; Si -0.13 2.36 1.72; W -2.28 1.60 1.15; W 0.43 -3.03 0.21; N 3.07 -0.18 0.04; N 0.40 -0.77 3.00; Si 1.01 0.33 -3.06; Si 1.67 0.38 2.81; Si 2.90 1.56 0.35; N -2.30 2.45 -0.77; Si -1.50 -2.47 -1.97; N 2.27 -0.69 -2.58"}, "host_atoms_displaced_over_1_Å_at_the_start": {"Si": 1, "W": 2}, "rise_in_the_cell's_pressure_on_insertion_GPa": 2.8, "estimated_change_at_a_relaxed_volume_eV": {"solution_energy": -0.28, "barrier": -0.15}, "at_the_top": {"neighbours": {"N": {"count": 1, "shortest_Å": 1.98, "mean_Å": 1.98}, "Si": {"count": 2, "shortest_Å": 2.56, "mean_Å": 2.69}, "W": {"count": 4, "shortest_Å": 2.72, "mean_Å": 2.94}}, "charge_e": 0.77, "volume_Å³": 20.3, "moment_μB": 0.0, "atoms_near": "N -0.63 -0.92 -1.63; Si -1.25 0.82 2.07; W 1.01 1.98 1.57; Si 2.68 0.09 0.87; N -0.17 2.82 0.08; N 2.72 0.21 -0.93; W -2.18 1.91 -0.23; N 1.71 0.15 2.40; W -0.87 1.14 -2.61; N 2.58 -1.71 0.44; Si 0.47 -1.35 -2.80; W -2.61 -0.54 -1.67; Si 2.94 -1.45 -1.23; Si 1.10 -1.26 3.17"}, "moving_most_across_the_top": "the guest", "at_the_end": {"neighbours": {"N": {"count": 3, "shortest_Å": 2.07, "mean_Å": 2.28}, "Si": {"count": 2, "shortest_Å": 2.75, "mean_Å": 2.81}, "W": {"count": 4, "shortest_Å": 2.63, "mean_Å": 2.9}}, "charge_e": 0.98, "volume_Å³": 16.2, "moment_μB": 0.0}, "jump_Å": 2.65, "neighbours_left_behind": 3, "other_atoms_that_moved_over_1_Å": ["W 1.3", "N 1.2", "N 1.1", "W 1.1"], "band": [[0.0, 0.0], [0.0, 0.0], [0.1, 0.67], [0.2, 0.46], [0.2, 0.31], [0.2, 0.63], [0.4, 0.16], [0.4, 0.07], [1.0, 1.13], [1.8, 2.26], [2.6, 2.0]], "other_bands'_tops_eV": ["3.64", "3.28 (unfinished)"], "moved_with_spin": false, "rise_in_the_cell's_pressure_from_start_to_top_GPa": 0.83}}, {"cell": 1, "solution_energy_eV": {"r²SCAN": 0.61, "PBEsol": 0.46, "RPBE": 0.84}, "barrier_eV": {"r²SCAN": 3.44, "PBEsol": 2.77, "RPBE": 2.86}, "top_over_the_element_eV": {"r²SCAN": 4.05, "PBEsol": 3.23, "RPBE": 3.7}, "end_over_start_eV": {"r²SCAN": 3.39, "PBEsol": 2.8, "RPBE": 2.81}, "log10_of_the_hop's_rate_per_s": {"100 °C": {"r²SCAN": -33.6, "PBEsol": -24.5, "RPBE": -25.7, "spread": 9.1}, "400 °C": {"r²SCAN": -12.6, "PBEsol": -7.6, "RPBE": -8.2, "spread": 5.0}}, "host_settled_in_another_run_by_eV": {"r²SCAN": 0.94}, "in_r²SCAN": {"start's_distance_from_the_void_Å": 1.5, "at_the_start": {"neighbours": {"N": {"count": 2, "shortest_Å": 2.02, "mean_Å": 2.16}, "W": {"count": 2, "shortest_Å": 2.85, "mean_Å": 2.9}}, "charge_e": 1.04, "volume_Å³": 20.2, "moment_μB": 0.0, "atoms_near": "N 0.51 0.87 1.74; N 1.28 -1.83 0.56; W -1.23 -0.40 -2.55; N -0.85 -1.63 2.23; W 0.06 2.24 -1.93; N 0.55 0.49 -2.90; N -0.21 3.02 0.16; Si 1.42 -2.42 -1.24; Si 0.52 2.54 1.68; Si 2.15 0.88 -2.05; Si 0.26 -2.81 1.55; Si 2.71 -1.26 1.42; N -3.12 0.22 -1.62; Si -2.27 -0.64 2.68"}, "host_atoms_displaced_over_1_Å_at_the_start": {"N": 1, "Si": 1, "W": 2}, "rise_in_the_cell's_pressure_on_insertion_GPa": 2.57, "estimated_change_at_a_relaxed_volume_eV": {"solution_energy": -0.25, "barrier": -0.01}, "at_the_top": {"neighbours": {"N": {"count": 2, "shortest_Å": 2.12, "mean_Å": 2.18}, "Si": {"count": 1, "shortest_Å": 2.58, "mean_Å": 2.58}, "W": {"count": 2, "shortest_Å": 2.76, "mean_Å": 3.08}}, "charge_e": 1.1, "volume_Å³": 17.9, "moment_μB": 0.0, "atoms_near": "N 0.11 0.25 2.10; N -1.43 -1.74 -0.09; N 2.51 -0.54 -0.01; Si 1.68 -1.70 0.96; W 0.14 0.75 -2.65; N -2.25 1.32 1.07; Si 2.23 -0.67 -1.82; N -1.28 -0.78 -2.65; Si -1.35 1.12 2.53; N 1.62 2.35 1.23; N -1.77 1.78 -1.98; Si -2.46 -1.43 -1.53; Si -2.80 1.54 -0.57; N 1.07 -3.16 0.28; Si -0.64 -3.28 -0.23; N -3.27 -0.13 -0.77; W -2.99 -0.88 1.34; Si 0.40 -0.89 3.39"}, "moving_most_across_the_top": "Si, 2.6 Å from the guest", "at_the_end": {"neighbours": {"N": {"count": 2, "shortest_Å": 2.17, "mean_Å": 2.2}, "Si": {"count": 1, "shortest_Å": 2.45, "mean_Å": 2.45}, "W": {"count": 2, "shortest_Å": 2.78, "mean_Å": 3.05}}, "charge_e": 1.02, "volume_Å³": 18.1, "moment_μB": 0.0}, "jump_Å": 2.0, "neighbours_left_behind": 3, "other_atoms_that_moved_over_1_Å": ["N 1.0"], "band": [[0.0, 0.0], [0.1, 0.3], [0.0, 0.0], [0.1, 0.38], [0.0, 0.62], [0.5, 1.32], [0.7, 1.85], [0.9, 1.13], [1.5, 1.51], [1.9, 3.29], [2.0, 3.22]], "other_bands'_tops_eV": ["3.35", "3.50 (unfinished)", "4.03 (unfinished)"], "moved_with_spin": false, "rise_in_the_cell's_pressure_from_start_to_top_GPa": 0.04}}, {"cell": 2, "doubts": ["Some of these results are doubtful; see the notes after them."], "solution_energy_eV": {"r²SCAN": 1.46, "PBEsol": 0.99, "RPBE": 1.52}, "barrier_eV": {"r²SCAN": 0.91, "PBEsol": 0.89, "RPBE": 0.84}, "top_over_the_element_eV": {"r²SCAN": 2.37, "PBEsol": 1.88, "RPBE": 2.36}, "end_over_start_eV": {"r²SCAN": 0.8, "PBEsol": 0.8, "RPBE": 0.76}, "log10_of_the_hop's_rate_per_s": {"100 °C": {"r²SCAN": 0.6, "PBEsol": 0.9, "RPBE": 1.5, "spread": 0.9}, "400 °C": {"r²SCAN": 6.3, "PBEsol": 6.5, "RPBE": 6.8, "spread": 0.5}}, "host_settled_by_eV": {"r²SCAN": 0.9}, "in_r²SCAN": {"start's_distance_from_the_void_Å": 0.4, "at_the_start": {"neighbours": {"N": {"count": 2, "shortest_Å": 2.16, "mean_Å": 2.34}, "Si": {"count": 2, "shortest_Å": 2.71, "mean_Å": 2.81}}, "charge_e": 1.12, "volume_Å³": 18.9, "moment_μB": 0.0, "atoms_near": "N 0.07 0.63 -2.06; N 1.68 0.70 1.76; N -2.58 -0.43 0.01; Si 0.04 -2.70 0.19; N 0.35 2.84 -0.37; Si 0.94 -0.64 2.68; Si -2.78 1.29 0.34; N -0.74 -0.80 2.94; N -1.77 2.25 1.36; Si 0.98 -0.48 -3.04; Si -1.43 1.40 -2.56; Si 3.09 -0.22 1.18; Si -2.55 -1.82 1.20; Si -0.39 3.22 1.15; N 2.52 -0.57 -2.28; W 1.18 2.50 -2.12; N -2.63 1.96 -1.28"}, "host_atoms_displaced_over_1_Å_at_the_start": {"N": 1}, "rise_in_the_cell's_pressure_on_insertion_GPa": 1.28, "estimated_change_at_a_relaxed_volume_eV": {"solution_energy": -0.14, "barrier": -0.08}, "at_the_top": {"neighbours": {"N": {"count": 2, "shortest_Å": 2.15, "mean_Å": 2.19}, "Si": {"count": 2, "shortest_Å": 2.53, "mean_Å": 2.72}, "W": {"count": 2, "shortest_Å": 2.95, "mean_Å": 3.09}}, "charge_e": 0.88, "volume_Å³": 20.3, "moment_μB": 0.0, "atoms_near": "N 0.69 1.56 -1.30; N -1.99 0.50 0.86; Si 0.78 -2.11 1.15; N 0.74 -0.93 -2.56; Si 1.68 0.49 -2.33; W 0.98 -2.48 -1.25; Si -1.98 -0.93 2.08; Si -0.81 2.38 -1.78; Si -3.14 -0.52 -0.11; W -1.37 -0.93 -2.77; N -2.58 -1.90 0.75; Si -2.16 2.25 1.16; N -1.75 1.15 -2.67; N -2.02 2.89 -0.47; N 3.19 0.39 -1.55"}, "moving_most_across_the_top": "the guest", "at_the_end": {"neighbours": {"N": {"count": 2, "shortest_Å": 2.16, "mean_Å": 2.17}, "Si": {"count": 3, "shortest_Å": 2.51, "mean_Å": 2.77}, "W": {"count": 2, "shortest_Å": 2.8, "mean_Å": 2.83}}, "charge_e": 0.88, "volume_Å³": 18.6, "moment_μB": 0.0}, "jump_Å": 1.82, "neighbours_left_behind": 2, "other_atoms_that_moved_over_1_Å": [], "band": [[0.0, 0.0], [0.3, 0.07], [0.6, 0.27], [1.0, 0.63], [1.4, 0.9], [1.6, 0.82], [1.8, 0.76]], "other_bands'_tops_eV": ["1.50", "2.92 (unfinished)", "3.83 (unfinished)"], "moved_with_spin": false, "rise_in_the_cell's_pressure_from_start_to_top_GPa": 0.55}, "notes_on_the_results": {"doubts": ["The host settled by 0.9 eV around this guest, so its cell is no longer quite the one that other guests met."]}}, {"cell": 2, "doubts": ["Some of these results are doubtful; see the notes after them."], "solution_energy_eV": {"r²SCAN": 1.11, "PBEsol": 0.67, "RPBE": 1.3}, "barrier_eV": {"r²SCAN": 2.01, "PBEsol": 2.1, "RPBE": 1.83}, "top_over_the_element_eV": {"r²SCAN": 3.12, "PBEsol": 2.77, "RPBE": 3.13}, "end_over_start_eV": {"r²SCAN": 1.37, "PBEsol": 1.23, "RPBE": 1.33}, "log10_of_the_hop's_rate_per_s": {"100 °C": {"r²SCAN": -14.3, "PBEsol": -15.5, "RPBE": -11.9, "spread": 3.6}, "400 °C": {"r²SCAN": -1.9, "PBEsol": -2.6, "RPBE": -0.6, "spread": 2.0}}, "host_settled_by_eV": {"r²SCAN": 0.49}, "in_r²SCAN": {"start's_distance_from_the_void_Å": 1.1, "at_the_start": {"neighbours": {"N": {"count": 2, "shortest_Å": 2.23, "mean_Å": 2.26}, "Si": {"count": 1, "shortest_Å": 2.63, "mean_Å": 2.63}, "W": {"count": 6, "shortest_Å": 2.7, "mean_Å": 2.95}}, "charge_e": 0.65, "volume_Å³": 17.1, "moment_μB": 0.0, "atoms_near": "N -0.80 1.43 1.52; N -1.66 -0.39 -1.52; Si -1.26 1.43 -1.81; W 1.74 -1.33 -1.59; W -0.03 -2.43 1.24; N 1.34 -1.20 2.18; W 0.38 0.34 2.92; W 1.21 2.06 -1.75; N 1.27 2.78 0.12; W -0.87 -2.49 -1.57; Si -2.45 1.61 0.93; N -2.33 2.21 -0.67; W 2.75 -1.66 0.74; N -3.38 0.15 0.78; N 2.06 0.40 -2.81"}, "host_atoms_displaced_over_1_Å_at_the_start": {}, "rise_in_the_cell's_pressure_on_insertion_GPa": 1.41, "estimated_change_at_a_relaxed_volume_eV": {"solution_energy": -0.06, "barrier": -0.05}, "at_the_top": {"neighbours": {"N": {"count": 2, "shortest_Å": 2.13, "mean_Å": 2.21}, "Si": {"count": 1, "shortest_Å": 2.75, "mean_Å": 2.75}, "W": {"count": 5, "shortest_Å": 2.72, "mean_Å": 2.98}}, "charge_e": 0.76, "volume_Å³": 17.1, "moment_μB": 0.0, "atoms_near": "N -1.55 -0.77 -1.24; N -0.62 1.30 1.78; W 1.86 -1.38 -1.42; Si -0.95 2.08 -1.53; W 0.14 -2.40 1.40; W 1.61 1.87 -1.51; N 1.52 -1.17 2.28; Si -2.30 1.54 1.28; N -2.22 2.10 -0.31; N 1.52 2.74 0.36; W 0.57 0.28 3.17; W -0.81 -2.84 -1.42; N -3.30 0.11 1.14; W 2.94 -1.69 0.88; N -1.31 1.28 -3.01; W -1.35 -0.85 -3.22"}, "moving_most_across_the_top": "N, 3.7 Å from the guest", "at_the_end": {"neighbours": {"Si": {"count": 2, "shortest_Å": 2.92, "mean_Å": 2.93}, "W": {"count": 8, "shortest_Å": 2.64, "mean_Å": 2.85}}, "charge_e": 0.06, "volume_Å³": 18.2, "moment_μB": 0.0}, "jump_Å": 3.13, "neighbours_left_behind": 5, "other_atoms_that_moved_over_1_Å": ["N 1.7", "W 1.6", "W 1.0"], "band": [[0.0, 0.0], [0.3, 0.63], [0.3, 1.99], [0.4, 1.84], [0.2, 0.99], [0.7, 0.46], [1.3, 0.09], [2.2, 0.71], [2.8, 1.03], [3.1, 0.96], [3.1, 1.39]], "band's_warnings": ["neb_end_point"], "other_bands'_tops_eV": ["2.30", "2.77 (unfinished)", "3.24 (unfinished)", "3.86 (unfinished)", "5.41 (unfinished)"], "moved_with_spin": false, "rise_in_the_cell's_pressure_from_start_to_top_GPa": 0.55}, "notes_on_the_results": {"doubts": ["The motion across the top is chiefly that of other atoms, so the barrier of the hopping atom's own step may differ.", "The host settled by 0.5 eV around this guest, so its cell is no longer quite the one that other guests met."]}}, {"cell": 3, "solution_energy_eV": {"r²SCAN": 0.79, "PBEsol": 0.21, "RPBE": 1.06}, "barrier_eV": {"r²SCAN": 5.91, "PBEsol": 6.13, "RPBE": 5.54}, "top_over_the_element_eV": {"r²SCAN": 6.7, "PBEsol": 6.34, "RPBE": 6.6}, "end_over_start_eV": {"r²SCAN": 4.6, "PBEsol": 4.62, "RPBE": 4.17}, "log10_of_the_hop's_rate_per_s": {"100 °C": {"r²SCAN": -67.0, "PBEsol": -69.9, "RPBE": -61.9, "spread": 8.0}, "400 °C": {"r²SCAN": -31.1, "PBEsol": -32.7, "RPBE": -28.3, "spread": 4.4}}, "in_r²SCAN": {"start's_distance_from_the_void_Å": 1.8, "at_the_start": {"neighbours": {"N": {"count": 2, "shortest_Å": 2.06, "mean_Å": 2.22}, "Si": {"count": 1, "shortest_Å": 2.89, "mean_Å": 2.89}, "W": {"count": 3, "shortest_Å": 2.91, "mean_Å": 3.0}}, "charge_e": 0.94, "volume_Å³": 19.4, "moment_μB": 0.0, "atoms_near": "N -0.31 -1.13 -1.70; N -1.85 1.50 -0.13; N -1.60 -0.60 2.31; Si -0.78 2.53 -1.15; W 0.28 -0.22 2.89; W 1.50 2.07 1.48; N 2.18 0.07 2.03; W 2.30 1.07 -1.82; Si 0.21 -2.72 -1.51; N 0.33 3.18 0.05; N 3.04 -0.76 -0.67; N 1.35 -3.04 -0.33; N 0.61 -2.43 2.34; Si 3.35 0.15 0.75; W 0.79 -0.71 -3.38; Si -2.36 2.20 1.49"}, "host_atoms_displaced_over_1_Å_at_the_start": {"W": 2}, "rise_in_the_cell's_pressure_on_insertion_GPa": 0.47, "estimated_change_at_a_relaxed_volume_eV": {"solution_energy": -0.01, "barrier": -0.22}, "at_the_top": {"neighbours": {"N": {"count": 3, "shortest_Å": 1.99, "mean_Å": 2.3}, "Si": {"count": 1, "shortest_Å": 2.58, "mean_Å": 2.58}, "W": {"count": 5, "shortest_Å": 2.51, "mean_Å": 2.89}}, "charge_e": 0.97, "volume_Å³": 14.9, "moment_μB": 0.0, "atoms_near": "N -0.11 -1.72 -0.99; N -0.53 -1.04 2.08; W 0.13 2.37 0.81; N -2.51 0.34 -0.18; W 1.88 -1.71 -0.45; Si -1.60 1.73 -1.04; N -0.92 0.95 -2.46; Si 1.38 -1.68 2.06; W 0.73 0.68 2.83; W -2.47 -0.08 1.99; W 2.66 1.29 -1.20; Si -1.26 -2.91 -0.64; Si 2.65 1.63 1.22; N 3.43 -0.60 -0.85"}, "moving_most_across_the_top": "the guest", "at_the_end": {"neighbours": {"N": {"count": 1, "shortest_Å": 2.13, "mean_Å": 2.13}, "Si": {"count": 2, "shortest_Å": 2.79, "mean_Å": 2.81}, "W": {"count": 5, "shortest_Å": 2.68, "mean_Å": 2.86}}, "charge_e": 0.59, "volume_Å³": 17.4, "moment_μB": 0.0}, "jump_Å": 3.86, "neighbours_left_behind": 5, "other_atoms_that_moved_over_1_Å": ["W 1.8", "Si 1.6", "N 1.4", "Si 1.2", "W 1.2", "W 1.2"], "band": [[0.0, 0.0], [0.0, 0.04], [0.4, 0.59], [0.7, 0.62], [1.3, 2.34], [2.0, 4.07], [2.4, 5.02], [3.0, 5.81], [3.6, 5.72], [4.0, 4.9], [3.9, 4.6]], "other_bands'_tops_eV": ["6.03", "6.35", "2.55 (to no well)", "6.68 (unfinished)"], "proposed_paths_that_gave_no_band": 1, "moved_with_spin": false, "rise_in_the_cell's_pressure_from_start_to_top_GPa": 2.65}}, {"cell": 3, "took_the_site_of_a_host_atom": "N", "solution_energy_eV": {"r²SCAN": 1.27, "PBEsol": 0.9, "RPBE": 1.28}, "barrier_eV": {"r²SCAN": 0.96, "PBEsol": 0.8, "RPBE": 0.95}, "top_over_the_element_eV": {"r²SCAN": 2.23, "PBEsol": 1.71, "RPBE": 2.22}, "end_over_start_eV": {"r²SCAN": 0.06, "PBEsol": 0.04, "RPBE": 0.11}, "log10_of_the_hop's_rate_per_s": {"100 °C": {"r²SCAN": -0.1, "PBEsol": 2.0, "RPBE": 0.1, "spread": 2.1}, "400 °C": {"r²SCAN": 5.9, "PBEsol": 7.1, "RPBE": 6.1, "spread": 1.2}}, "in_r²SCAN": {"start's_distance_from_the_void_Å": 1.3, "at_the_start": {"neighbours": {"N": {"count": 2, "shortest_Å": 2.14, "mean_Å": 2.23}, "Si": {"count": 2, "shortest_Å": 2.88, "mean_Å": 2.88}, "W": {"count": 4, "shortest_Å": 2.64, "mean_Å": 2.82}}, "charge_e": 0.85, "volume_Å³": 16.5, "moment_μB": 0.0, "atoms_near": "N 0.33 -2.04 0.53; N 1.83 0.30 1.41; W -1.61 1.61 1.34; N -1.08 2.33 -0.92; W 1.19 -0.54 -2.44; W 2.37 -1.44 0.22; Si -2.85 -0.14 -0.33; Si -0.92 -1.64 -2.19; N -2.26 -1.54 -1.14; Si -0.11 1.73 -2.47; W 0.77 2.17 2.05; Si 1.50 -0.83 2.80; Si -0.33 -3.35 -0.38; N 2.18 -2.20 -1.59; N 1.37 3.20 0.47; Si 0.18 3.47 -0.71; Si 3.08 0.92 -1.52"}, "host_atoms_displaced_over_1_Å_at_the_start": {"N": 2, "Si": 2, "W": 1}, "rise_in_the_cell's_pressure_on_insertion_GPa": 3.35, "estimated_change_at_a_relaxed_volume_eV": {"solution_energy": -0.26, "barrier": 0.18}, "at_the_top": {"neighbours": {"N": {"count": 2, "shortest_Å": 2.14, "mean_Å": 2.15}, "Si": {"count": 2, "shortest_Å": 2.77, "mean_Å": 2.8}, "W": {"count": 4, "shortest_Å": 2.62, "mean_Å": 2.97}}, "charge_e": 1.05, "volume_Å³": 16.4, "moment_μB": 0.0, "atoms_near": "N 0.40 -0.75 1.96; N 0.06 1.96 0.90; W 0.20 -1.46 -2.16; Si -1.18 2.50 -0.19; N -2.44 1.39 0.05; Si 2.35 -0.30 -1.56; W 1.09 -2.52 0.87; N -0.43 2.30 -1.77; Si -0.95 0.92 -2.72; W -0.56 1.17 2.80; Si -1.35 -1.51 2.34; N -0.97 -2.82 1.22; W 2.67 -0.80 1.73; Si 1.71 2.66 1.01; N 1.01 -3.10 -1.02; Si -1.92 -2.36 -1.73; W -2.90 0.58 1.93"}, "moving_most_across_the_top": "the guest", "at_the_end": {"neighbours": {"N": {"count": 1, "shortest_Å": 2.2, "mean_Å": 2.2}, "Si": {"count": 2, "shortest_Å": 2.72, "mean_Å": 2.76}, "W": {"count": 6, "shortest_Å": 2.73, "mean_Å": 2.93}}, "charge_e": 0.39, "volume_Å³": 18.5, "moment_μB": 0.0}, "jump_Å": 2.71, "neighbours_left_behind": 5, "other_atoms_that_moved_over_1_Å": ["Si 2.0", "Si 1.5", "W 1.4", "W 1.1"], "band": [[0.0, 0.0], [0.1, 0.23], [0.3, 0.39], [0.5, 0.75], [0.8, 0.79], [0.9, 0.7], [1.1, 0.5], [1.7, 0.93], [2.5, 0.19], [2.7, -0.01], [2.7, -0.02]], "band's_warnings": ["neb_end_point"], "other_bands'_tops_eV": ["3.05", "2.93 (unfinished)", "3.16 (unfinished)"], "moved_with_spin": false, "rise_in_the_cell's_pressure_from_start_to_top_GPa": -1.5}}], "run_times": ["a search for paths on the learned potential PET-MAD-S 1.6 (113 atoms): 5,437 s on 16 vCPUs (AMD EPYC).", "r²SCAN relaxations and elastic bands in our DFT code, for a guest in a void, 21 runs (113 atoms): 19 to 126 s each on one H100.", "searches for saddles and their ends with a learned potential, and not DFT, 8 runs (113 atoms): 18 to 80 s each on one shared H100.", "a search for paths on the learned potential PET-MAD-S 1.6, 6 runs (113 atoms): 1,206 to 2,447 s each on 4 vCPUs (AMD EPYC, Intel Xeon).", "searches for lower electronic states, and single points in r²SCAN, PBEsol and RPBE, in our DFT code, 10 runs (112 to 113 atoms): 29 to 93 s each on one H100.", "r²SCAN relaxation of an element's crystal in our DFT code (2 atoms): 33 s on 8 vCPUs (AMD EPYC).", "PBEsol relaxation of an element's crystal in our DFT code (2 atoms): 26 s on 8 vCPUs (AMD EPYC).", "RPBE relaxation of an element's crystal in our DFT code (2 atoms): 28 s on 8 vCPUs (AMD EPYC).", "searches for lower electronic states, and single points in r²SCAN, PBEsol and RPBE, in our DFT code, 2 runs (112 atoms): 32 s each on one H200."]}